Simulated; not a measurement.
{"formula": "Y3WO7", "space_group": "C222_1", "property": "effective masses", "method": {"name": "r²SCAN+U without spin–orbit coupling or phonons, as the bare bands' conductivity masses, averaged over each edge's carriers at 300 K", "program": "The DFT code and BoltzTraP2 26.3.1"}, "notes": ["A carrier's mass is the harmonic mean over directions.", "The distance to the next band is the least at one k-point, among the states within 0.1 eV of the edge.", "A density-of-states mass is that of one band with both spins which would hold as many carriers.", "Spin–orbit coupling on its heavy atoms can change the masses markedly.", "The moments are held in their order, which a real crystal may have lost at 300 K. Another order, even of nearly the same energy, can halve or double a heavy mass.", "These masses can depend strongly on the U, and with the same U two codes differed by a quarter in one of our tests. Real carriers in such a crystal may hop as small polarons, which are left out.", "Coordinates of k are in the reciprocal axes of the conventional cell.", "The remaining notes are on the crystal's structure and ground state.", "The gap in r²SCAN+U may be too narrow, but a U on Mo or W can also open a gap in a crystal that is really a metal.", "The magnetic orders were compared without spin–orbit coupling, which is strong on W, and can change which is lowest.", "r²SCAN+U can choose the wrong magnetic order, or give one to a crystal that really has none.", "A U can give moments to a compound with one d electron that really has none, as it does the metal SrVO₃, and VO₂, whose ions really pair."], "caution": "Some of these results are doubtful; see the notes after them.", "values": {"electron_mass_mₑ": 1.2, "electron_masses_by_direction_mₑ": {"along c": 0.76, "along b": 1.4, "along a": 1.8}, "electron_density_of_states_mass_mₑ": 0.73, "effective_density_of_conduction_states_at_300_K_per_cm3": 1.6e+19, "conduction_bottom_at": "Γ", "distance_to_the_next_conduction_band_of_its_spin_eV": 0.37, "distance_to_the_conduction_bottom_of_the_other_spin_eV": 0.44, "hole_mass_mₑ": 3.7, "hole_masses_by_direction_mₑ": {"along b": 2.8, "along c": 3.2, "along a": 6.5}, "hole_density_of_states_mass_mₑ": 3.4, "effective_density_of_valence_states_at_300_K_per_cm3": 1.6e+20, "valence_top_at": "near k = (0, 0, 0.2)", "distance_to_the_next_valence_band_of_its_spin_eV": 0.19, "distance_to_the_valence_top_of_the_other_spin_eV": 1.59}, "structure": {"cell": {"a": 7.409, "b": 10.46, "c": 7.416}, "sites": [["Y", "4a", 0.0027, 0, 0], ["Y", "8c", 0.2332, 0.2659, 0.7504], ["W", "4a", 0.5001, 0, 0], ["O", "4b", 0, 0.1312, 0.25], ["O", "4b", 0, 0.5736, 0.25], ["O", "4b", 0, 0.864, 0.25], ["O", "8c", 0.1972, 0.3771, 0.029], ["O", "8c", 0.1988, 0.3775, 0.4718]], "relaxed_in": "r²SCAN+U (U = 3 eV on W)", "starting_structure": "a calculated one from the Alexandria database"}, "ground_state": {"method": "r²SCAN+U", "program": "dft", "energy_above_hull_meV_per_atom": 15, "magnetic_order": "ferromagnetic", "kind_of_order_is_decided_in_this_method": false}, "notes_on_the_results": {"notes": ["HSE06 puts the valence top near k = (0, 0, 0.33), so the holes' masses may differ from these.", "The remaining notes are on the crystal's structure and ground state.", "The crystal's structure is within 0.1 Å of space group Cmcm.", "The lowest calculated mixture of competing phases rests on the fitted energy of W, with which that metal's compounds are usually off by 0.1 eV for each of its atoms, and seldom by over 0.3. Alloys and other metal-rich compounds of W are left out in r²SCAN+U, and one of them might lower the mixture.", "The magnetic order is undecided, since the lowest states are too close to rank with confidence.", "The gap depends on the order: in r²SCAN+U and on the same k-points, another state, with opposed spins and no net moment, has a gap that is 0.16 eV wider."], "on_the_method": {"known_error": "We have no test on magnets or on bands as narrow as its holes', whose masses depend strongly on the functional and the U, and whose real carriers often hop as small polarons."}}, "run_times": {"this_property": ["r²SCAN+U single point with band energies, 6 runs (22 atoms, 180 k-points, spin-polarised): from 30 s (bands at 42 k-points) to 87 s (bands at 320 k-points) on 16 vCPUs (AMD EPYC), summing to 7.2 min.", "BoltzTraP2, band interpolation and Boltzmann transport (22 atoms, 5 bands, 622 irreducible k-points): 19 s on 4 vCPUs (AMD EPYC).", "Together these used 1.9 vCPU-hours."]}}